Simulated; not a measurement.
{"formula": "Ni2RuRh3", "space_group": "Fddd", "property": "magnetocrystalline anisotropy and orbital moments", "method": {"name": "r²SCAN with spin–orbit coupling, in the projected form, by second variation, summed by tetrahedra, without the spins' canting", "program": "dft", "known_error": "On 20 ferromagnetic metals in our tests, given their measured structures and orders, it had the measured easy direction for 16 and the anisotropy constant within a factor of two for 10, but another order can reverse its sign. r²SCAN has no unique form for spins that can tilt. On 60 random magnets with small cells, in the DFT code but with smearing, older PAW data and coarser k-meshes, the spin–orbit part in its multicollinear form, which we trust less, differed from the projected form's by a median of 21%, and had the other sign for 6."}, "notes": ["The anisotropy field is 2K/M, the magnetic hardness is √(K/μ₀M²), and the bound on the energy product is for a coercivity as large as that field.", "The anisotropy is for 0 K, and includes the dipolar energy. We haven't tested the orbital moments against measurements.", "An element's sites are numbered as they come in the structure.", "The remaining notes are on the crystal's structure and ground state.", "r²SCAN can give a metal moments that are too large, or that the real one lacks, and can choose the wrong order."], "values": {"anisotropy_constant_MJ_per_m3": 0.67, "anisotropy_energy_meV_per_magnetic_atom": 0.11, "easy_axis": "c", "hard_axis": "a", "direction_is_clear_of_the_k_point_error": true, "anisotropy_field_T": 4.5, "magnetic_hardness_parameter": 2.44, "bound_on_the_energy_product_kJ_per_m3": 28, "spin_magnetisation_T": 0.38, "orbital_moments_μB": {"spins along c": {"Ni": 0.043, "Ru": 0.011, "Rh1": 0.017, "Rh2": 0.004}, "spins along b": {"Ni": 0.049, "Ru": 0.007, "Rh1": 0.026, "Rh2": 0.01}}}, "structure": {"origin_choice": 2, "cell": {"a": 5.234, "b": 7.469, "c": 15.667}, "sites": [["Ni", "16g", 0.125, 0.125, 0.4596], ["Ru", "8a", 0.125, 0.125, 0.125], ["Rh", "8b", 0.125, 0.125, 0.625], ["Rh", "16g", 0.125, 0.125, 0.2932]], "relaxed_in": "r²SCAN", "starting_structure": "a calculated one from the Alexandria database"}, "ground_state": {"method": "r²SCAN", "program": "dft", "energy_above_hull_meV_per_atom": 66, "magnetic_order": "ferromagnetic"}, "notes_on_the_results": {"notes": ["Spin–orbit coupling is added to the collinear state by second variation. In r²SCAN the spin moments within atomic spheres are Ni 0.71, Ru 0.31, Rh1 0.43, Rh2 0.23 μB. The magnetic atoms are taken to be those of Ni and Rh1.", "The easiest direction is c. Spins along b cost 0.107 meV per magnetic atom more, and along a, the hardest, 0.134. The barrier between the first two is K = 0.67 MJ/m³, to within about 0.09 from the k-points and how they are summed.", "In meV per magnetic atom, the energy along b less that along c is made of +0.107 from spin–orbit coupling in second variation with smearing, +0.001 from removing the smearing and +0.000 from the dipolar fields between the atoms (without a sample's shape). Half the change in each element's spin–orbit energy is Ni −0.034, Ru −0.055, Rh +0.195. That splits what two elements cause together equally between them, and would add up to the first part if second order were exact.", "Orbital moments are means over a site's atoms, projected on orthogonalised (Löwdin) atomic orbitals, in second variation, and positive where parallel to the atom's spin.", "The dipolar part is summed over the spin density of the run without spin–orbit coupling. It leaves out each atom's field on itself, taking an atom to be all the points that lie nearest to it.", "In its projected form, r²SCAN sees the spin density only along the direction that is being tested, so a tilt of the spins away from that direction has no exchange field. Symmetry lets the spins cant when they lie along some of these directions. The projected form leaves out the energy of that canting, which can exceed the whole anisotropy, and reverse its sign.", "The finest k-mesh has 2,048 points. The directions' energies are summed on it by tetrahedra, which have no smearing but converge more slowly with the k-mesh. The density, the spin and orbital moments and the elements' shares have a Gaussian smearing of 0.1 eV. The PAW data and the cutoff, of 528 eV, are the defaults of the DFT code."]}, "run_times": {"this_property": ["r²SCAN single point (12 atoms, 256 k-points, spin-polarised): 30 s on 8 vCPUs (Intel Xeon).", "NumPy and SciPy, dipolar sum over the spin density: 5 s on 8 vCPUs (Intel Xeon).", "r²SCAN single point with force-theorem magnetic anisotropy, continued from the converged state, 2 runs (12 atoms, 256 k-points, spin-polarised): 53 s and 3.4 min (2,048-point k-mesh for the non-self-consistent bands) on 8 vCPUs (Intel Xeon).", "Together these used 39 vCPU-minutes."]}}